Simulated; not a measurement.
{"fragment": "ScI2", "formula": "ScI2", "face": "ScSi(010)", "about": "Part of a network of reactions for the thermal atomic layer deposition of ScSi on itself. The slab was cut from the crystal at rev-vdW-DF2's lattice (a = 3.975, b = 9.870, c = 3.658 Å), and is 7.6 Å thick, with its lowest 50% of atoms held and Sc and Si outermost. In rev-vdW-DF2 it had the lowest surface energy of 26 endings of 9 low-index faces that aren't polar, each in its smallest cell, at chemical potentials midway between those of the film's equilibria with its two neighbouring solids. In rev-vdW-DF2's tests of this slab with Cl, CO and an adatom, a finer k-mesh than the energies' moved an energy of adsorption by up to 0.01 eV (0.6%), a wider cell (where the site was the same) by 0.007 eV (0.3%), and more held layers by 0.02 eV (1.1%), where the percentages are of those energies' mean size. Its low work function can bring the program's warning of density in the vacuum, but 7.5 Å more vacuum moved the energies of HN(CH₃)₂, CH₃ and Br by at most 0.001 eV (0.1% of their binding).", "method": "Plane-wave PAW DFT. rev-vdW-DF2 made the structures and vibrations, from starts that learned potentials proposed, and r²SCAN+rVV10, optB88-vdW and RPBE are single points on those structures. optB88-vdW is close kin to rev-vdW-DF2, so their agreement shows little, and RPBE has no dispersion, so it binds large fragments too weakly. A star marks what is adsorbed. Each fragment is alone in its cell on a clean face, where a film that grows is crowded and rough. Energies are electronic, with no zero-point energy unless they say so. The slab is Sc32Si32, with its lowest 32 atoms held, in a cell of 1.16 nm² by 25 Å, with a dipole correction. Its k-mesh is 2×2 shifted for structures and 3×3 for energies, which are extrapolated from a Gaussian smearing of 0.2 eV. Each energy had a search for lower electronic states. rev-vdW-DF2's also tested for a magnet, and the other methods have spin only where it found one. Free molecules and solids were relaxed in rev-vdW-DF2 too, in cells and meshes of their own, and each method has one cutoff for them and the slab. Atoms count as bonded within 1.22 times the sum of their covalent radii plus 0.1 Å, and hollows of different stacking aren't told apart. Wavenumbers are with the slab held still, so by the reduced mass the stretch of a bond to one of its atoms is too low, by up to about half where that atom is much the lighter.", "search": "The learned potential PET-MAD relaxed 112 starts, which were made by docking it at random sites. It then tried 64 changes to the lowest. Another learned potential relaxed 144 more starts. DFT relaxed 4 of the proposed structures.", "known_errors": ["Against 9 binding energies of H, O and small molecules on Ru, Rh and Ir, derived from measurements, the mean absolute error was 0.33 eV (29% of the mean size) in rev-vdW-DF2, 0.49 (43%) in r²SCAN+rVV10, 0.33 (29%) in optB88-vdW and 0.29 (25%) in RPBE. In rev-vdW-DF2, all of them were too strong. RPBE's error is mostly that of NH₃ and two alkanes, which it binds too weakly or not at all. In rev-vdW-DF2, 7 differences between them of over 0.2 eV (0.61 on average) were 25% off, and 100% had the right sign. So rev-vdW-DF2 missed our pass mark (0.2 eV and 25%, with differences under 50% off and 85% right in sign). Trends between faces are barely tested. No measured case had a halogen, a precursor or a large ligand, or was on Mo or a compound.", "In all 26 whole reactions that were checked against tabulated enthalpies (of metal halides, carbonyls and RuO₄), all four methods put the way from the gaseous precursor to the film too far uphill, by a mean 1.6 to 1.9 eV a molecule (47% to 57% of the mean size). Their spread doesn't show this error, and how it's shared among the steps is unknown.", "A random 75 early fragments were searched again, about three times as hard and from another seed. In rev-vdW-DF2 that found a state over 0.1 eV lower (3% of a mean formation energy) in 6 of them, by at most 0.8 eV. The larger ones among them had had about 50 to 65 starts on PET-MAD, where later ones have 112."], "formation_energy_eV": {"reaction": "Sc(solid) + 2 HI(g) → ScI2* + H2(g)", "rev-vdW-DF2": -5.05, "r²SCAN+rVV10": -5.54, "optB88-vdW": -5.29, "RPBE": -4.38, "range": "1.16 eV, 23% of their mean size (0.49 eV without RPBE)", "signs": "agree"}, "in_rev-vdW-DF2": {"bonded": "Sc to 4 Sc and 1 Si; I to 1 Sc (×2)", "bonds_to_the_slab_Å": {"Sc1–Si(s)": [2.61], "Sc1–Sc(s)": [3.39, 3.4, 3.41, 3.41], "I2–Sc(s)": [2.95], "I3–Sc(s)": [2.95]}, "own_bonds_Å": {"Sc1–I2": 2.83, "Sc1–I3": 2.83}, "bader_charge_e": -0.37, "bader_charges_e": {"Sc1": 1.06, "I2": -0.72, "I3": -0.72}, "work_function_eV": {"clean": 2.93, "with_it": 3.65}, "d_band_centre_of_the_bonded_atoms_when_clean_eV": 1.38, "moment_of_the_cell_μB": 1.9, "largest_move_of_a_slab_atom_Å": 0.1, "wavenumbers_cm-1": "23 23 36 51 69 78 102 218 244", "poses_and_their_eV_above_it_on_the_structures_mesh": [["Sc to 4 Sc and 1 Si; I to 1 Sc (×2)", 0.0], ["Sc to 4 Sc and 1 Si; I to 1 Sc (×2)", 0.19]], "structure_Å": "Sc1 0.00 0.00 2.17; I2 0.08 -2.68 3.06; I3 -0.08 2.68 3.05; Si(s) 0.00 0.00 -0.45; Sc(s) 0.22 -2.69 0.10; Sc(s) -0.22 2.69 0.10; Sc(s) -2.68 0.00 0.05; Sc(s) 2.68 0.00 0.05"}, "run_times": ["a search for a fragment's poses with the learned potential PET-MAD (67 atoms): 207 s on 16 vCPUs (AMD EPYC).", "relaxations with a learned potential, and not DFT (67 atoms): 13 s on one shared H100.", "rev-vdW-DF2 relaxation of a slab, 5 runs (64 to 67 atoms): 66 to 289 s each on 16 vCPUs (AMD EPYC, Intel Xeon).", "rev-vdW-DF2 single point on a slab, with a search for lower electronic states, 3 runs (64 to 67 atoms): 26 to 264 s each on 16 vCPUs (AMD EPYC, Intel Xeon).", "r²SCAN+rVV10 single point on a slab, with a search for lower electronic states, 2 runs (64 to 67 atoms): 99 to 216 s each on 16 vCPUs (AMD EPYC).", "optB88-vdW single point on a slab, with a search for lower electronic states, 2 runs (64 to 67 atoms): 34 to 394 s each on 16 vCPUs (AMD EPYC, Intel Xeon).", "RPBE single point on a slab, with a search for lower electronic states, 2 runs (64 to 67 atoms): 48 to 150 s each on 16 vCPUs (AMD EPYC, Intel Xeon).", "rev-vdW-DF2 force constants of an adsorbate by finite differences in the DFT code (67 atoms): 380 s on 16 vCPUs (Intel Xeon)."]}